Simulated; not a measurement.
{"formula": "LaY2Mg", "space_group": "P4/mmm", "property": "orbital make-up of the electronic states", "method": {"name": "r²SCAN, with Löwdin's projections of the states", "program": "our DFT code", "known_error": "In our tests on 61 crystals, our DFT code and VASP agreed within 0.05 eV on a centre and 1 point on a share nine times in ten, but another choice of orbitals often changes a share by 10 to 60% of itself, and typically moves a centre by 0.1 eV, or by 0.3 for an early metal's d and 0.7 for a metal's p."}, "notes": ["Our DFT code projects the states on free atoms' orbitals, made orthogonal by Löwdin's method, and our own script averages over energy, so counts and shares are approximate.", "A shell's centre is the mean energy of the middle 80% of its filled states, over all its element's atoms, and its marks are the means around their 10% and 90% points. Its count includes its share of the bonds, so a formally empty shell has one too.", "Energies are from the Fermi level, and states are counted down to −12 eV, or −17 for La 5d and Y 4d. A shell may have gaps between its marks, so its centre is a mean and needn't be a level. Weight in a distant band can pull a mark far out, and the centre too.", "Densities of states are of both spins, and are converged to about 5%, except beside narrow peaks and in dips. Those at the Fermi level are averaged over about 0.1 eV, so beside a steep edge they take in its tail.", "The rest of the states lies in shells that aren't named, such as most elements' outer s, or in no orbital, as between the atoms. Most metals' empty p shells aren't projected on, so their neighbours' counts and shares take in part of that weight.", "The d shells of La and Y are wide enough to take in part of the neighbours' states, so their weight in the filled states and at the Fermi level can be too high.", "The f shell of La is empty in the free atom, so its count is mixed in from other states, and its weight in the filled states and at the Fermi level depends much on the projection.", "The remaining notes are on the crystal's structure and ground state.", "r²SCAN can give a metal moments that are too large, or that the real one lacks, and can choose the wrong order."], "values": {"filled_shells": {"La 5d": {"electrons_per_atom": 2.5, "centre_eV": -0.94, "lower_mark_eV": -1.9, "upper_mark_eV": -0.3}, "La 4f": {"electrons_per_atom": 0.1, "centre_eV": -0.61, "lower_mark_eV": -1.3, "upper_mark_eV": -0.1}, "Y 4d": {"electrons_per_atom": 2.1, "centre_eV": -1.0, "lower_mark_eV": -2.4, "upper_mark_eV": -0.2}}, "states_at_the_fermi_level_per_eV_per_atom": 0.82, "mean_states_per_eV_per_atom_in_ranges_from_the_fermi_level": {"−1.5 to 0 eV": 1.1, "−0.3 to 0 eV": 0.88, "0 to 0.3 eV": 0.87, "0 to 1.5 eV": 1.14}, "shares_at_the_fermi_level_percent": {"Y 4d": 55, "La 5d": 22, "La 4f": 2, "the rest": 20}, "states_at_the_fermi_level_per_eV_per_atom_of_its_element": {"La 5d": 0.74, "La 4f": 0.078, "Y 4d": 0.9}}, "structure": {"cell": {"a": 3.818, "c": 8.774}, "sites": [["La", "1a", 0, 0, 0], ["Y", "2h", 0.5, 0.5, 0.2818], ["Mg", "1b", 0, 0, 0.5]], "relaxed_in": "r²SCAN", "starting_structure": "a calculated one from the Alexandria database"}, "ground_state": {"method": "r²SCAN", "program": "our DFT code", "energy_above_hull_meV_per_atom": 19, "magnetic_order": "antiferromagnetic"}, "notes_on_the_results": {"notes": ["Within 1.5 eV of the Fermi level the density of states, per eV and atom and averaged over about 0.1 eV, is highest (1.77) at +1.05 eV. Within 1.5 eV of the Fermi level it is lowest (0.71) at +0.65 eV."]}, "run_times": {"this_property": ["Our DFT code, r²SCAN single point with density of states, 2 runs (8 atoms, 243 k-points, 1,156-point k-mesh for the density of states, spin-polarised): 23 to 24 s each on 16 vCPUs (AMD EPYC)."]}}